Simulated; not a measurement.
{"formula": "BaZn4Sn12", "space_group": "Im-3", "property": "Mössbauer parameters", "of": {"nucleus": "119Sn"}, "method": {"name": "r²SCAN", "program": "dft", "known_error": "In our tests its isomer shifts missed 27 measured ones by 0.12 mm/s on average, and its splittings were typically a quarter off, and too large for tin(II)."}, "notes": ["The parameters are for atoms at rest. Velocities are for the γ ray of 23.87 keV. The splitting has the sign of eQVzz, for the excited level's tabulated quadrupole moment Q of −132 mb (Stone, IAEA, INDC(NDS)-0833, 2021).", "The isomer shift is against CaSnO₃ or SnO₂, from the density at the nucleus by a straight line that is fitted to the measured shifts of 27 sites. How well it ranks similar crystals hasn't been tested.", "Spin–orbit coupling is left out, which can move the gradients at and beside Sn. In our tests it moved some heavy elements' by next to nothing, and Bi's in Bi₂Se₃ by over half.", "The remaining notes are on the crystal's structure and ground state.", "r²SCAN puts grey tin, the reference for Sn, about 0.1 eV per atom too far below white tin, the metal (against the real difference in Mehl et al., arXiv:2010.07168). So a metal's formation energy can be about 0.1 eV too high for each Sn atom, as our fit to measured intermetallics also finds, with a wide scatter. That changes its energy above the hull only where elemental Sn is a competing phase."], "values": {"sites": {"Sn": {"isomer_shift_mm_per_s": 2.41, "quadrupole_splitting_mm_per_s": 0.84, "Vzz_1e21_V_per_m2": -10.2, "asymmetry": 0.07, "Vzz_axis": "towards a neighbouring Sn"}}}, "structure": {"cell": {"a": 9.654}, "sites": [["Ba", "2a", 0, 0, 0], ["Zn", "8c", 0.25, 0.25, 0.25], ["Sn", "24g", 0, 0.1572, 0.3508]], "relaxed_in": "r²SCAN", "starting_structure": "a calculated one from the Alexandria database"}, "ground_state": {"method": "r²SCAN", "program": "dft", "energy_above_hull_meV_per_atom": 135, "magnetic_order": "none"}, "notes_on_the_results": {"notes": ["By Löwdin's projections, Sn's valence shell holds 1.61 s and 2.70 p electrons, of which the p orbital along the axis of Vzz holds 0.93 electrons, and the two across it 0.88 each on average. These counts move charge from anions to cations, so they compare only between sites with like neighbours, and to about 0.03 electron. In our tests an imbalance of under 0.2 electron followed the gradient poorly. In a few test crystals an s electron was worth about +3.6 mm/s of shift, and a p electron −0.4."]}, "run_times": {"this_property": ["r²SCAN single point with electric field gradients (17 atoms, 8×8×8 k-mesh): 17 s on 16 vCPUs (Intel Xeon).", "r²SCAN single point with electric field gradients (17 atoms, 6×6×6 k-mesh): 19 s on 4 vCPUs (Intel Xeon).", "r²SCAN single point (17 atoms, 6×6×6 k-mesh): 38 s on 4 vCPUs (Intel Xeon).", "Together these used 8.3 vCPU-minutes."]}}